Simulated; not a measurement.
{"formula": "TeO2", "space_group": "P4_12_12", "property": "a dopant's or impurity's charge states, levels and formation energy", "of": {"defect": "V on Te's site"}, "series": ["Guests on Te's site in TeO2 (P4_12_12)", "V on Te's site in different crystals"], "results": {"r²SCAN": {"method": {"name": "r²SCAN supercell at one k-point, searched from several starting structures in PBEsol, corrected for its size, and set against HSE06's band edges, with the energies of the states that are stable or nearly so from a larger supercell of 96 atoms", "program": "VASP 6.6.1 for the supercells and the alignment of the band edges, and our DFT code for the host's permittivities, gap in HSE06 and competing phases, with our own scripts for the search, the relaxations and the size correction", "known_error": "As it's run here, against 45 measured levels of 3d metals on a site (19 in Si or Ge), this method was 0.21 eV off on average, or 17% of the gap (101% at worst), and mostly too high, where guessing mid-gap is 24% off. Any that it didn't find in the gap (8) count as at its edge. That missed our pass mark, since it often mistook the change from one guest to another. As it's run here, 30 levels of 3d metals were 0.19 eV from measured ones on average, or 22% of their mean depth, and mostly too high. Any that it didn't find in the gap (1) count as at its edge. The tests of the method as it's run here weren't blind: the calculation, and our rules for which values count, were refined after results on those cases had been seen, though nothing was fitted to them. With earlier builds and no larger supercell, a blind test passed our mark on 28 levels of Ti to Cu, nearly all in tetrahedral semiconductors, whose depths were 0.18 eV from measured ones on average (21% of the mean depth), though both in gaps of over 3.5 eV were 0.8 eV too high. Formation energies were checked only for 8 interstitial 3d metals in Si, and were 0.43 eV (16%) from measured ones on average, and mostly too low.", "formation_energies": "They are VASP's, all lowered by 0.35 eV, which is our DFT code's difference from it on single points at a charge of +1, each with its own elements. That is because VASP's PAW files here are lighter. At a charge of −3 the shifted energy still lies about 0.19 eV below our DFT code's. The codes' difference can change with the guest's valence and bonds, so at another charge most of that shift may not apply."}, "values": {"host_band_gap_in_HSE06_eV": 4.17, "stable_charges": [1, 0, -1, -2, -3], "further_charges_may_be_stable": true, "transition_levels": [{"charges": "+1/0", "above_valence_band_eV": 2.23, "below_conduction_band_eV": 1.93}, {"charges": "0/-1", "above_valence_band_eV": 2.65, "below_conduction_band_eV": 1.51}, {"charges": "-1/-2", "above_valence_band_eV": 3.12, "below_conduction_band_eV": 1.04}, {"charges": "-2/-3", "above_valence_band_eV": 3.19, "below_conduction_band_eV": 0.98}], "formation_energy_with_fermi_level_at_valence_band_top_eV": {"+1": -0.96, "0": 1.27, "-1": 3.93, "-2": 7.05, "-3": 10.24}, "formation_energy_with_fermi_level_in_mid_gap_eV": 1.12, "growth_for_these_energies": {"favours_the_defect": "most", "chemical_potentials_from_elements_at_0_K_eV": {"V": -4.89, "Te": 0.0}, "in_equilibrium_with": ["solid VO(TeO₃) from the Materials Project"]}, "unpaired_electrons": {"+1": 0, "0": 1, "-1": null, "-2": 1, "-3": 2}, "capture_of_a_carrier": {"charge_before": 0, "captures": "hole", "zero_phonon_line_eV": 2.23, "relaxation_energy_eV": 1.06, "mean_phonon_energy_meV": 65, "huang_rhys_factor": 16.2, "classical_barrier_to_nonradiative_capture_eV": 0.32, "emission_peak_if_radiative_eV": 1.17, "emission_width_at_300_K_eV": 0.67}}, "bader_charges": {"method": "Bader's partition of r²SCAN's density in our DFT code, on VASP's structures and spins, in units of e. They are usually much smaller than formal charges.", "by_the_cell's_charge": {"+1": {"guest": 2.28, "atom_that_it_replaces": 2.48, "nearest_neighbours": [{"element": "O", "count": 4, "mean_charge": -1.06, "in_the_perfect_crystal": -1.24}]}, "0": {"guest": 2.12, "atom_that_it_replaces": 2.48, "nearest_neighbours": [{"element": "O", "count": 4, "mean_charge": -1.16, "in_the_perfect_crystal": -1.24}]}, "−1": {"guest": 1.91, "atom_that_it_replaces": 2.48, "nearest_neighbours": [{"element": "O", "count": 4, "mean_charge": -1.23, "in_the_perfect_crystal": -1.24}]}, "−2": {"guest": 2.15, "atom_that_it_replaces": 2.48, "nearest_neighbours": [{"element": "O", "count": 5, "mean_charge": -1.2, "in_the_perfect_crystal": -1.24}]}, "−3": {"guest": 1.95, "atom_that_it_replaces": 2.48, "nearest_neighbours": [{"element": "O", "count": 5, "mean_charge": -1.25, "in_the_perfect_crystal": -1.24}]}}}, "second_code": {"method": "Our DFT code repeated the stable states in r²SCAN as single points on VASP's structures and spins, with its own PAW files and its own energies of the elements. It then searched each for a lower electronic state, with the spin free and the atoms held. The structures, the band edges, any change in a larger supercell and any hydrogen-like estimate are taken from the first calculation, so those aren't checked.", "levels_above_valence_band": {"(+1/0)": {"VASP_eV": 2.23, "dft_eV": 2.34, "difference_as_percent_of_the_gap": 2.5}, "(0/−1)": {"VASP_eV": 2.65, "dft_eV": 2.73, "difference_as_percent_of_the_gap": 1.7}, "(−1/−2)": {"VASP_eV": 3.12, "dft_eV": 3.07, "difference_as_percent_of_the_gap": -1.2}, "(−2/−3)": {"VASP_eV": 3.19, "dft_eV": 3.26, "difference_as_percent_of_the_gap": 1.6}}, "formation_energy_from_the_elements_in_mid_gap": {"dft_eV": -3.77, "difference_as_percent": -10.1}, "search_by_charge": {"+1": "It found no state more than 0.05 eV lower.", "0": "It found no state more than 0.05 eV lower.", "−1": "It found no state more than 0.05 eV lower.", "−2": "It found no state more than 0.05 eV lower.", "−3": "It found no state more than 0.05 eV lower."}}, "g0w0": {"method": "Our DFT code ran G₀W₀ from r²SCAN, without spin–orbit coupling, on the host's own cell, with a k-mesh of 3×3×2, and on the defect's closed shells, with the supercell's 48 sites and one k-point. A closed shell's quasiparticle gives the level with the atoms held, and our own code corrects that for the cell's size, taking its charge as a point. VASP's energy of the relaxation that follows is added where an electron leaves, and subtracted where one arrives. A level that takes several electrons at once is the mean of its steps. These levels weren't converged in the cell's size or checked against measurements, and a d or f level can depend strongly on the functional from which G₀W₀ starts.", "host's_gap_eV": 4.62, "levels": {"(+1/0)": {"r²SCAN's_level_as_percent_of_HSE06's_gap": 54, "G₀W₀'s_level_above_its_valence_band_eV": 2.34, "as_percent_of_its_gap": 51, "steps": [{"from_charge": 1, "to_charge": 0, "G₀W₀'s_level_with_the_atoms_held_eV": 3.39, "r²SCAN's_relaxation_energy_eV": 1.05}]}}}}, "HSE06": {"method": {"name": "HSE06 supercell at one k-point, with the atoms relaxed from where r²SCAN left them after a search in PBEsol, and also from where the other hybrid did, and corrected for its size, with r²SCAN's changes of energy in a larger supercell of 96 atoms", "program": "Our DFT code, after the semilocal runs in VASP 6.6.1, with our own scripts for the search, the relaxations and the size correction", "known_error": "As it's run here, against 45 measured levels of 3d metals on a site (19 in Si or Ge), this method was 0.18 eV off on average, or 16% of the gap (101% at worst), where guessing mid-gap is 24% off. Any that it didn't find in the gap (7) count as at its edge. That missed our pass mark, since it often mistook the change from one guest to another. As it's run here, 30 levels of 3d metals were 0.18 eV from measured ones on average, or 21% of their mean depth. Any that it didn't find in the gap (5) count as at its edge. The tests of the method as it's run here weren't blind: the calculation, and our rules for which values count, were refined after results on those cases had been seen, though nothing was fitted to them."}, "values": {"host_band_gap_eV": 4.2, "stable_charges": [1, 0, -1, -3], "further_charges_may_be_stable": true, "transition_levels": [{"charges": "+1/0", "above_valence_band_eV": 1.87, "below_conduction_band_eV": 2.32}, {"charges": "0/-1", "above_valence_band_eV": 2.31, "below_conduction_band_eV": 1.89}, {"charges": "-1/-3", "above_valence_band_eV": 3.11, "below_conduction_band_eV": 1.09}], "capture_of_a_carrier": {"charge_before": -1, "captures": "hole", "zero_phonon_line_eV": 2.31, "relaxation_energy_eV": 1.28, "mean_phonon_energy_meV": 76, "huang_rhys_factor": 16.9, "classical_barrier_to_nonradiative_capture_eV": 0.2, "emission_peak_if_radiative_eV": 1.02, "emission_width_at_300_K_eV": 0.78}}}, "DD-RSH-CAM": {"method": {"name": "DD-RSH-CAM supercell at one k-point, with the atoms relaxed from where r²SCAN left them after a search in PBEsol, and corrected for its size, with r²SCAN's changes of energy in a larger supercell of 96 atoms", "program": "Our DFT code, after the semilocal runs in VASP 6.6.1, with our own scripts for the search, the relaxations and the size correction", "known_error": "As it's run here, against 42 measured levels of 3d metals on a site (19 in Si or Ge), this method was 0.23 eV off on average, or 19% of the gap (89% at worst), where guessing mid-gap is 24% off. Any that it didn't find in the gap (7) count as at its edge. That missed our pass mark, since it often mistook the change from one guest to another. It gave no value for 3 more. As it's run here, 27 levels of 3d metals were 0.44 eV from measured ones on average, or 51% of their mean depth. We count that as a miss. Any that it didn't find in the gap (7) count as at its edge. It gave no value for 3 more, which may be the harder ones. The tests of the method as it's run here weren't blind: the calculation, and our rules for which values count, were refined after results on those cases had been seen, though nothing was fitted to them."}, "values": {"host_band_gap_eV": 4.97, "stable_charges": [1, 0, -1, -3], "further_charges_may_be_stable": true, "transition_levels": [{"charges": "+1/0", "above_valence_band_eV": 1.63, "below_conduction_band_eV": 3.34}, {"charges": "0/-1", "above_valence_band_eV": 2.09, "below_conduction_band_eV": 2.88}, {"charges": "-1/-3", "above_valence_band_eV": 3.53, "below_conduction_band_eV": 1.44}], "capture_of_a_carrier": {"charge_before": 0, "captures": "electron", "zero_phonon_line_eV": 2.88, "relaxation_energy_eV": 1.64, "mean_phonon_energy_meV": 94, "huang_rhys_factor": 17.4, "classical_barrier_to_nonradiative_capture_eV": 0.24, "emission_peak_if_radiative_eV": 1.24, "emission_width_at_300_K_eV": 0.95}}}}, "formation_energy_from_the_elements_in_mid_gap": {"about": "The guest comes from its element at 0 K, and any atom that it replaces returns to its own, so no compound limits their chemical potentials. The Fermi level is in the middle of HSE06's gap, and each method has its own lowest charge there. The elements have r²SCAN's structures and magnetic orders in each method, but for weak moments and moves worth under 0.05 eV, and any change that r²SCAN found in a larger supercell is added in each. Unless it's noted otherwise, the r²SCAN and rev-vdW-DF2 values are VASP's, shifted by our DFT code's difference from it on single points in r²SCAN. The HSE06 value comes from the same code and supercells as its levels, with no dispersion forces. The rev-vdW-DF2 value comes from single points in VASP on r²SCAN's structures and spins, at each charge within 0.5 eV of the lowest in r²SCAN. HSE06's and rev-vdW-DF2's formation energies haven't been checked against measurements. The charge in mid-gap is +1 in r²SCAN, 0 in HSE06, +1 in rev-vdW-DF2. HSE06's value rests on elemental V, and a hybrid is poorly suited to a metal with partly filled d bands. The shift of VASP's values is 0.35 eV downwards.", "r²SCAN": {"program": "VASP, shifted towards our DFT code", "charge": 1, "energy_eV": -3.77}, "HSE06": {"program": "our DFT code", "charge": 0, "energy_eV": -3.94, "by_charge_with_fermi_level_at_valence_band_top_eV": {"+1": -5.82, "0": -3.94, "−1": -1.64, "−3": 4.58}}, "rev-vdW-DF2": {"program": "VASP, shifted towards our DFT code", "charge": 1, "energy_eV": -3.53}, "agreement": {"on_the_sign": "they agree", "spread_eV": 0.41, "spread_as_percent_of_the_mean_size": 11}}, "explaining_quantities": {"about": "These are for the first supercell, and the charges that came out stable, except those whose energy is only an estimate. Each functional relaxes from the last one's structure, and stops once it's predicted to gain under 8 meV more (16 in r²SCAN, after its first step), so distances may be a few hundredths of an Å off its own minimum, or still the last one's. One k-point can split bonds that should be equal, by as much as 6% for a soft centre in a narrow gap, and so a splitting of that size doesn't show a real distortion. A guest's move off its site may be false too. Orbitals are Kohn–Sham ones at the supercell's one k-point, which misses the band edges, and count from that functional's own valence-band top with no correction for the cell's charge, so they aren't transition levels. The nearest atoms needn't all be bonded.", "host_band_edges_on_r²SCAN's_structure_with_the_mean_potentials_aligned": {"r²SCAN": {"valence_band_top_eV": 0.0, "conduction_band_bottom_eV": 3.41}, "HSE06": {"valence_band_top_eV": -0.56, "conduction_band_bottom_eV": 3.61}}, "host_static_permittivity_in_r²SCAN_principal_values": [19.5, 19.5, 24.2], "r²SCAN": {"moments_and_shares": "within VASP's atomic spheres", "nearest_atoms_of_the_replaced_atom_Å": {"O": [1.88, 1.88, 2.12, 2.12]}, "by_charge": {"+1": {"nearest_atoms_Å": {"O": [1.66, 1.66, 1.84, 1.84]}, "guest_off_its_site_Å": 0.32, "largest_move_of_a_host_atom_Å": 0.56, "the_cell's_moment_μB": 0, "highest_filled_orbital": {"eV": -0.02, "percent_on_the_guest": 0}, "lowest_empty_orbital": {"eV": 2.24, "percent_on_the_guest": 74}}, "0": {"nearest_atoms_Å": {"O": [1.74, 1.74, 1.89, 1.9]}, "guest_off_its_site_Å": 0.38, "largest_move_of_a_host_atom_Å": 0.39, "the_cell's_moment_μB": 1, "moment_on_the_guest_μB": 0.92, "highest_filled_orbital": {"eV": 1.3, "percent_on_the_guest": 72}, "lowest_empty_orbital": {"eV": 2.4, "percent_on_the_guest": 77}}, "-1": {"is_settled": false, "nearest_atoms_Å": {"O": [1.81, 1.92, 1.97, 1.98]}, "guest_off_its_site_Å": 0.27, "largest_move_of_a_host_atom_Å": 0.32, "the_cell's_moment_μB": 2, "moment_on_the_guest_μB": 1.79, "highest_filled_orbital": {"eV": 1.78, "percent_on_the_guest": 81}, "lowest_empty_orbital": {"eV": 2.9, "percent_on_the_guest": 81}}, "-2": {"nearest_atoms_Å": {"O": [1.77, 1.8, 1.83, 2.04, 2.04]}, "guest_off_its_site_Å": 0.19, "largest_move_of_a_host_atom_Å": 1.59, "the_cell's_moment_μB": 1, "moment_on_the_guest_μB": 0.98, "highest_filled_orbital": {"eV": 1.46, "percent_on_the_guest": 77}, "lowest_empty_orbital": {"eV": 2.77, "percent_on_the_guest": 76}}, "-3": {"nearest_atoms_Å": {"O": [1.91, 1.94, 1.95, 2.02, 2.07]}, "guest_off_its_site_Å": 0.07, "largest_move_of_a_host_atom_Å": 1.33, "the_cell's_moment_μB": 2, "moment_on_the_guest_μB": 1.81, "highest_filled_orbital": {"eV": 1.9, "percent_on_the_guest": 78}, "lowest_empty_orbital": {"eV": 2.93, "percent_on_the_guest": 81}}}}, "HSE06": {"moments_and_shares": "Hirshfeld's and Voronoi's, in our DFT code", "nearest_atoms_of_the_replaced_atom_Å": {"O": [1.87, 1.87, 2.11, 2.11]}, "by_charge": {"+1": {"nearest_atoms_Å": {"O": [1.62, 1.62, 1.82, 1.82]}, "guest_off_its_site_Å": 0.33, "largest_move_of_a_host_atom_Å": 0.58, "the_cell's_moment_μB": 0, "highest_filled_orbital": {"eV": -0.01, "percent_on_the_guest": 0}, "lowest_empty_orbital": {"eV": 3.42, "percent_on_the_guest": 61}}, "0": {"nearest_atoms_Å": {"O": [1.72, 1.72, 1.88, 1.89]}, "guest_off_its_site_Å": 0.39, "largest_move_of_a_host_atom_Å": 0.4, "the_cell's_moment_μB": 1, "moment_on_the_guest_μB": 0.92, "highest_filled_orbital": {"eV": 0.55, "percent_on_the_guest": 48}, "lowest_empty_orbital": {"eV": 3.62, "percent_on_the_guest": 63}}, "-1": {"nearest_atoms_Å": {"O": [1.79, 1.91, 1.96, 1.97]}, "guest_off_its_site_Å": 0.27, "largest_move_of_a_host_atom_Å": 0.32, "the_cell's_moment_μB": 2, "moment_on_the_guest_μB": 1.82, "highest_filled_orbital": {"eV": 0.91, "percent_on_the_guest": 64}, "lowest_empty_orbital": {"eV": 4.15, "percent_on_the_guest": 48}}, "-3": {"nearest_atoms_Å": {"O": [1.89, 1.92, 1.94, 2.02, 2.05]}, "guest_off_its_site_Å": 0.08, "largest_move_of_a_host_atom_Å": 1.37, "the_cell's_moment_μB": 2, "moment_on_the_guest_μB": 1.81, "highest_filled_orbital": {"eV": 1.42, "percent_on_the_guest": 12}, "lowest_empty_orbital": {"eV": 4.06, "percent_on_the_guest": 4}}}}, "DD-RSH-CAM": {"moments_and_shares": "Hirshfeld's and Voronoi's, in our DFT code", "nearest_atoms_of_the_replaced_atom_Å": {"O": [1.85, 1.85, 2.09, 2.09]}, "by_charge": {"+1": {"nearest_atoms_Å": {"O": [1.6, 1.6, 1.8, 1.8]}, "guest_off_its_site_Å": 0.33, "largest_move_of_a_host_atom_Å": 0.61, "the_cell's_moment_μB": 0, "highest_filled_orbital": {"eV": -0.04, "percent_on_the_guest": 0}, "lowest_empty_orbital": {"eV": 4.34, "percent_on_the_guest": 57}}, "0": {"nearest_atoms_Å": {"O": [1.7, 1.7, 1.86, 1.86]}, "guest_off_its_site_Å": 0.41, "largest_move_of_a_host_atom_Å": 0.43, "the_cell's_moment_μB": 1, "moment_on_the_guest_μB": 0.94, "highest_filled_orbital": {"eV": -0.09, "percent_on_the_guest": 11}, "lowest_empty_orbital": {"eV": 4.65, "percent_on_the_guest": 58}}, "-1": {"nearest_atoms_Å": {"O": [1.83, 1.87, 1.94, 1.94]}, "guest_off_its_site_Å": 0.22, "largest_move_of_a_host_atom_Å": 0.31, "the_cell's_moment_μB": 2, "moment_on_the_guest_μB": 1.82, "highest_filled_orbital": {"eV": 0.05, "percent_on_the_guest": 16}, "lowest_empty_orbital": {"eV": 5.07, "percent_on_the_guest": 8}}, "-3": {"nearest_atoms_Å": {"O": [1.89, 1.9, 1.92, 2.01, 2.05]}, "guest_off_its_site_Å": 0.08, "largest_move_of_a_host_atom_Å": 1.45, "the_cell's_moment_μB": 2, "moment_on_the_guest_μB": 1.83, "highest_filled_orbital": {"eV": 1.36, "percent_on_the_guest": 1}, "lowest_empty_orbital": {"eV": 4.84, "percent_on_the_guest": 1}}}}}, "structure": {"host": {"relaxed_in": "r²SCAN", "relaxed_by": "our DFT code", "cell": {"a": 4.844, "c": 7.703}, "sites": [["Te", "4a", 0.0299, 0.0299, 0], ["O", "8b", 0.1388, 0.2619, 0.1841]], "starting_structure": "a measured one from the Crystallography Open Database"}, "defect_in_r²SCAN": {"supercell_vectors_Å": [[-9.689, 0.0, 0.0], [0.0, -9.689, 0.0], [-4.844, -4.844, 7.703]], "the_16_nearest_atoms_from_the_guest_by_charge_Å": {"+1": [["O", 0.41, 0.97, 1.28], ["O", 0.97, 0.4, -1.28], ["O", -1.57, 0.81, -0.55], ["O", 0.8, -1.57, 0.54], ["O", -0.95, -1.64, -2.38], ["O", -1.65, -0.95, 2.38], ["Te", 1.72, -2.62, 1.88], ["Te", -2.62, 1.72, -1.88], ["Te", 2.06, 2.33, 1.97], ["Te", 2.33, 2.06, -1.97], ["O", 1.45, 3.38, 0.53], ["O", 3.38, 1.45, -0.53], ["Te", -0.52, -0.44, 3.8], ["Te", -0.44, -0.52, -3.8], ["O", -1.55, -3.54, -0.47], ["O", -3.53, -1.55, 0.47]], "0": [["O", 0.33, 0.91, 1.45], ["O", 0.92, 0.32, -1.44], ["O", -1.56, 0.94, -0.54], ["O", 0.94, -1.56, 0.54], ["O", -1.04, -1.72, -2.43], ["O", -1.72, -1.05, 2.43], ["Te", 2.19, 1.91, -1.95], ["Te", 1.91, 2.19, 1.96], ["O", 1.34, 3.29, 0.53], ["O", 3.29, 1.34, -0.53], ["Te", 1.72, -2.65, 1.87], ["Te", -2.66, 1.72, -1.87], ["Te", -0.53, -0.57, -3.83], ["Te", -0.57, -0.53, 3.83], ["O", -1.59, -3.56, -0.48], ["O", -3.56, -1.6, 0.49]], "-1, not settled": [["O", 1.01, 0.43, -1.44], ["O", 0.39, 0.96, 1.63], ["O", 1.08, -1.54, 0.59], ["O", -1.5, 1.23, -0.39], ["O", -0.97, -1.54, -2.27], ["O", -1.65, -0.94, 2.53], ["Te", 1.84, 2.15, 2.04], ["Te", 2.22, 1.96, -1.86], ["O", 1.34, 3.34, 0.62], ["Te", -2.59, 1.88, -1.76], ["O", 3.36, 1.42, -0.44], ["Te", 1.82, -2.57, 1.97], ["O", -1.49, -3.41, -0.37], ["Te", -0.49, -0.43, -3.75], ["O", -3.46, -1.46, 0.6], ["O", -2.11, 0.82, -3.24]], "-2": [["O", -0.93, -1.28, -0.8], ["O", 0.42, 1.0, 1.43], ["O", 1.09, 0.49, -1.39], ["O", -1.4, 1.41, -0.44], ["O", 1.43, -1.34, 0.58], ["O", -1.64, -0.86, 2.54], ["Te", 2.24, 2.0, -1.85], ["Te", 1.98, 2.29, 1.98], ["Te", -2.53, 1.99, -1.8], ["O", 1.47, 3.35, 0.5], ["Te", 1.97, -2.45, 1.97], ["O", -3.44, -1.42, 0.59], ["O", 3.44, 1.5, -0.46], ["Te", -2.29, -2.55, -1.68], ["Te", -0.63, -0.58, -3.73], ["Te", -0.44, -0.35, 3.9]], "-3": [["O", 0.55, 1.15, 1.42], ["O", 1.15, 0.52, -1.48], ["O", -0.6, -1.43, -1.18], ["O", -1.41, 1.34, -0.54], ["O", 1.5, -1.32, 0.53], ["O", -1.42, -0.81, 2.32], ["O", -3.26, -1.34, 0.44], ["Te", 2.25, 1.96, -1.94], ["Te", 2.04, 2.33, 1.85], ["Te", -2.09, -2.45, -1.81], ["Te", 2.09, -2.43, 1.88], ["Te", -2.47, 2.05, -1.9], ["O", 1.57, 3.41, 0.35], ["Te", -0.31, -0.31, 3.78], ["O", 3.52, 1.51, -0.56], ["O", 0.94, -1.94, 3.31]]}}}, "notes": {"on all the methods": ["Charges from +1 to −3 were calculated, in a supercell of 48 atoms whose images lie 9.7 Å apart. There, at one mean-value k-point, away from Γ, VASP relaxed 71 defect structures with PBEsol, and then, with r²SCAN, the best at each charge that the defect held. A relaxation stops, often at its first step in the second functional, once it is predicted to gain under 4 meV more in the first or 8 meV in the second (16 after its first step), and that gain is counted. One that runs out of steps may have up to 50 meV left. The size correction (after Kumagai and Oba) uses a static permittivity of 19 to 24 by axis. Of the structures in PBEsol, 36 began from random distortions, at charges of +1, 0, −1, −2 and −3, and four of these came to no usable end. Where PBEsol left other forms near the best there, the lowest few were relaxed in r²SCAN too. Last, five in PBEsol began from the best structure of a nearby charge. That stage, with its finds carried to nearby charges, lowered the first supercell's own state by 0.23 eV at −2 and 1.31 eV at −3. Since the first supercell's size can decide between close structures, one more of them, at a charge of −1, was relaxed in r²SCAN in a larger one too. No clearly lower state came of that.", "Only the nearest neighbours are listed, so longer bonds may be left out.", "Every value leaves out spin–orbit coupling, which in r²SCAN narrows the host's gap by 0.09 eV (3%).", "The host was relaxed with its symmetry kept. On a coarser k-mesh that both codes took, VASP's gap with the supercell's PAW files differs from our DFT code's in HSE06 by +0.014 eV (+0.3%), and in DD-RSH-CAM by −0.061 eV (−1.2%). The conduction-band bottom is set by our DFT code's gap, so depths below it from VASP's cells would change by as much against VASP's own.", "DD-RSH-CAM's share of exact exchange comes from the electronic permittivity in r²SCAN, and wasn't made self-consistent. Fitted to the screening in the random-phase approximation on r²SCAN's bands, its inverse range is 1.34 Å⁻¹.", "The search can still miss a lower structure. In 91 settled defects of a random sample, twelve further random starting structures at each charge that they held lowered the least energy at some Fermi level by over 0.1 eV in 11, in r²SCAN's first supercell. The median of those falls was 0.4 eV (17% of the gap), and the largest 1.9 eV. Counting unstable charges too, 27 of 424 states fell by over 0.1 eV. This record's values include no such further random structures.", "At a charge of −2, the stage with random starts replaced the search's earlier state, for a gain of under 0.5 eV. That earlier state didn't go on to any larger supercell or hybrid, where it could be the lower. ", "To scale any error here, 0.1 eV is 2.4% of this crystal's gap in HSE06. The tests and other runs of ours that the methods' notes cite mostly used earlier builds of the programs."], "on r²SCAN": ["Aligned by the mean electrostatic potential, HSE06's valence-band top lies 0.56 eV below r²SCAN's, and its conduction-band bottom 0.20 eV above r²SCAN's, whose gap is 3.41 eV with the supercell's settings. Unless it is said below, a deep level stays put while those edges move, so its depth changes by that edge's shift.", "With r²SCAN, VASP also relaxed the states that are stable or nearly so in a larger supercell, of 96 atoms whose images lie 12.4 Å apart, and corrected them likewise. That changed their energies by −0.05 eV at +1, −0.05 eV at 0, −0.02 eV at −1, +0.02 eV at −2 and +0.21 eV at −3. The results include those changes, while the structures and the relaxation that follows a capture are the first cell's. Any other charge takes the change of the nearest one that was repeated. Counting from the valence-band top, the first cell alone gave (+1/0) at 2.24 eV; (0/−1) at 2.63 eV; (−1/−3) at 3.04 eV. A still larger cell might move (−2/−3) by up to as much again, either way.", "At a charge of +1, it has 4 O at 1.66 to 1.84 Å, where Te had 4 O at 1.88 to 2.13 Å, and lies 0.3 Å off the site. At a charge of 0, with one unpaired electron and 92% of the atoms' spin on one V, it has 4 O at 1.74 to 1.90 Å, where Te had 4 O at 1.88 to 2.13 Å, and lies 0.4 Å off the site. At a charge of −1, with two unpaired electrons and 93% of the atoms' spin on one V, it has 4 O at 1.81 to 1.98 Å, where Te had 4 O at 1.88 to 2.13 Å, and lies 0.3 Å off the site. At a charge of −2, with one unpaired electron and 86% of the atoms' spin on one V, it has 5 O at 1.77 to 2.04 Å, where Te had 4 O at 1.88 to 2.13 Å, and one O atom has moved 1.6 Å towards the defect's site. At a charge of −3, with two unpaired electrons and 93% of the atoms' spin on one V, it has 5 O at 1.91 to 2.07 Å, where Te had 4 O at 1.88 to 2.13 Å, and one O atom has moved 1.3 Å towards the defect's site.", "At a charge of 0 the defect can capture a hole from the valence-band top, which frees 2.23 eV. The atoms then move, by 3.0 amu^½ Å in mass-weighted distance, and give 1.06 eV to phonons, so the emission peaks at 1.17 eV. Of that relaxation, 0.39 eV is the correction for the cell's size, mostly for the ions' polarisation beyond it. The motion and its forces are only those within the cell. By the forces that set off that motion, the phonons' mean energy is 65 meV, and so the Huang–Rhys factor is 16. That makes the band 0.62 eV wide at half its height in the cold, and 0.67 eV at 300 K. The two states' parabolas cross 0.32 eV up, which is the classical barrier to capture without light. Any error in HSE06's gap passes into these energies. Stiff modes rule the phonons' mean energy, so the Huang–Rhys factor is a lower bound. This isn't the light of a transition within V's own d or f shells, which wasn't calculated. The hole is taken from its band's edge, though by this method it first traps itself in this crystal, by 0.35 eV, which would lower the zero-phonon line by as much. In our tests of an earlier version of this method in GaN, emission peaks were 0.15 to 0.9 eV too low, or 4 to 26% of its gap.", "Where V has a partly filled d or f shell, its levels are less sure, since r²SCAN misplaces such a shell. The spin isn't settled, since in the first supercell, with no unpaired electrons the charge of −1 lies only about 0.13 eV higher than with two. The search stops at a charge of −3, though the defect may have room for more electrons. So a level may be missing, and the formation energy too high where the Fermi level is high.", "O₂ is taken as no richer than at 1000 K and 1 bar, and all else is at 0 K. With the Fermi level less than 0.96 eV above the valence-band top, or less than 0.75 eV below the conduction-band bottom, its energy is below zero, so it would form until it had pushed the Fermi level back.", "The charge −2 is stable by only 0.03 eV, which is within this method's error, so it may not be stable at all. HSE06 often makes so wide a gap too narrow, by a few tenths of an eV or, in the widest, by over 2 eV, so levels may lie further from one edge or both than is given, and one just inside the true gap may be missed. The edges' error also passes into the formation energies of charged states, and of those with a shallow or localised carrier.", "The chemical potentials rest on energies at 0 K in r²SCAN, by our DFT code, of the elements, the host and any competing phases, each relaxed within its symmetry and searched for lower magnetic states in small cells. Those phases were picked from lists of known and predicted crystals by earlier calculations and learned potentials' estimates, so one may have been missed. Unmeasured cells that seem to be only the host with a little of the guest weren't counted.", "The formation energy depends only on the difference between the two chemical potentials, and other pairs may give the same."], "on HSE06": ["Our DFT code then relaxed the perfect cell and eight of the defect's structures in HSE06, on the same lattice. The perfect cell's atoms moved by up to 0.02 Å, which gained 0.09 eV, and the defect's structures were given the same moves beforehand. The valence-band top and the gap of 4.20 eV are HSE06's by our DFT code for the crystal's own cell, whose atoms were relaxed likewise, but on a k-mesh and with its symmetry kept. That widened the gap by 0.03 eV.", "At each structure's end our DFT code searched for a lower electronic state, with the net spin free. The atoms were held in that search, so it can miss a state that is lower only once they have moved. For the states that count it found none more than 0.03 eV lower.", "At a charge of −2 the defect was also relaxed from the structure and spin that it has in DD-RSH-CAM, which gave no clearly lower state that it holds tightly.", "With r²SCAN, VASP also relaxed the states that are stable or nearly so in a larger supercell, of 96 atoms whose images lie 12.4 Å apart, and corrected them likewise. That changed their energies by −0.05 eV at +1, −0.05 eV at 0, −0.02 eV at −1, +0.02 eV at −2 and +0.21 eV at −3. HSE06 wasn't run in that cell, and its energies at those charges are given the same changes. A still larger cell might move a level by up to as much again, either way. Any other charge takes the change of the nearest one that was repeated.", "As the Fermi level rises through the gap, the defect's charge goes from +1 to 0, then −1, then −3. (+1/0) lies 1.87 eV above the valence-band top and 2.32 eV below the conduction-band bottom. (0/−1) lies 2.31 eV above the valence-band top and 1.89 eV below the conduction-band bottom. (−1/−3) lies 3.11 eV above the valence-band top and 1.09 eV below the conduction-band bottom. It takes more than one electron at once (negative U), and there the charge −2 lies 0.27 eV higher.", "Counting from the valence-band top, the study from r²SCAN's energies, in HSE06's gap of 4.17 eV on r²SCAN's structure, has (+1/0) at 2.23 eV; (0/−1) at 2.65 eV; (−1/−2) at 3.12 eV; (−2/−3) at 3.19 eV.", "At a charge of +1, it has 4 O at 1.62 to 1.82 Å, where Te had 4 O at 1.87 to 2.12 Å, and lies 0.3 Å off the site. At a charge of 0, with one unpaired electron and 91% of the atoms' spin on one V, it has 4 O at 1.72 to 1.89 Å, where Te had 4 O at 1.87 to 2.12 Å, and lies 0.4 Å off the site. At a charge of −1, with two unpaired electrons and 91% of the atoms' spin on one V, it has 4 O at 1.79 to 1.97 Å, where Te had 4 O at 1.87 to 2.12 Å, and lies 0.3 Å off the site. At a charge of −3, with two unpaired electrons and 90% of the atoms' spin on one V, it has 5 O at 1.89 to 2.05 Å, where Te had 4 O at 1.87 to 2.12 Å, and one O atom has moved 1.4 Å towards the defect's site.", "The defect's own relaxation in HSE06 gained 0.05 eV at +1, 0.01 eV at 0, 0.01 eV at −1, 0.05 eV at −2 and 0.03 eV at −3.", "At a charge of −1 the defect can capture a hole from the valence-band top, which frees 2.31 eV. The atoms then move, by 3.4 amu^½ Å in mass-weighted distance, and give 1.28 eV to phonons, so the emission peaks at 1.02 eV. Of that relaxation, 0.34 eV is the correction for the cell's size, mostly for the ions' polarisation beyond it. The motion and its forces are only those within the cell. By the forces that set off that motion, the phonons' mean energy is 76 meV, and so the Huang–Rhys factor is 17. That makes the band 0.73 eV wide at half its height in the cold, and 0.78 eV at 300 K. The two states' parabolas cross 0.20 eV up, which is the classical barrier to capture without light. Any error in HSE06's gap passes into these energies. Stiff modes rule the phonons' mean energy, so the Huang–Rhys factor is a lower bound. This isn't the light of a transition within V's own d or f shells, which wasn't calculated. This hybrid's light, as it's calculated here, wasn't checked against measurement.", "Where V has a partly filled d or f shell, its levels are less sure, since its starting structures and spins come from semilocal functionals, and a hybrid too can misplace such a shell. The search stops at a charge of −3, though the defect may have room for more electrons. So a level may be missing where the Fermi level is high.", "HSE06 often makes so wide a gap too narrow, by a few tenths of an eV or, in the widest, by over 2 eV, so levels may lie further from one edge or both than is given, and one just inside the true gap may be missed."], "on DD-RSH-CAM": ["Our DFT code then relaxed the perfect cell and seven of the defect's structures in DD-RSH-CAM, on the same lattice. The perfect cell's atoms moved by up to 0.05 Å, which gained 0.74 eV, and the defect's structures were given the same moves beforehand. The valence-band top and the gap of 4.97 eV are DD-RSH-CAM's by our DFT code for the crystal's own cell, whose atoms were relaxed likewise, but on a k-mesh and with its symmetry kept. That widened the gap by 0.08 eV. DD-RSH-CAM's share of exact exchange falls from 100% at short range to 20% at long range, which is the inverse of the crystal's electronic permittivity, and is half way between at 0.4 Å.", "At each structure's end our DFT code searched for a lower electronic state, with the net spin free. The atoms were held in that search, so it can miss a state that is lower only once they have moved. For the states that count it found none more than 0.03 eV lower.", "With r²SCAN, VASP also relaxed the states that are stable or nearly so in a larger supercell, of 96 atoms whose images lie 12.4 Å apart, and corrected them likewise. That changed their energies by −0.05 eV at +1, −0.05 eV at 0, −0.02 eV at −1, +0.02 eV at −2 and +0.21 eV at −3. DD-RSH-CAM wasn't run in that cell, and its energies at those charges are given the same changes. A still larger cell might move a level by up to as much again, either way. Any other charge takes the change of the nearest one that was repeated.", "As the Fermi level rises through the gap, the defect's charge goes from +1 to 0, then −1, then −3. (+1/0) lies 1.63 eV above the valence-band top and 3.34 eV below the conduction-band bottom. (0/−1) lies 2.09 eV above the valence-band top and 2.88 eV below the conduction-band bottom. (−1/−3) lies 3.53 eV above the valence-band top and 1.44 eV below the conduction-band bottom. It takes more than one electron at once (negative U), and there the charge −2 lies 0.22 eV higher.", "Counting from the valence-band top, the study from r²SCAN's energies, in HSE06's gap of 4.2 eV, has (+1/0) at 2.23 eV; (0/−1) at 2.65 eV; (−1/−2) at 3.12 eV; (−2/−3) at 3.19 eV. That puts (+1/0) 1.93 eV, (0/−1) 1.51 eV, (−1/−2) 1.04 eV and (−2/−3) 0.97 eV below HSE06's conduction-band bottom.", "At a charge of +1, it has 4 O at 1.60 to 1.80 Å, where Te had 4 O at 1.85 to 2.10 Å, and lies 0.3 Å off the site. At a charge of 0, with one unpaired electron and 94% of the atoms' spin on one V, it has 4 O at 1.70 to 1.86 Å, where Te had 4 O at 1.85 to 2.10 Å, and lies 0.4 Å off the site. At a charge of −1, with two unpaired electrons and 91% of the atoms' spin on one V, it has 4 O at 1.83 to 1.94 Å, where Te had 4 O at 1.85 to 2.10 Å. At a charge of −3, with two unpaired electrons and 91% of the atoms' spin on one V, it has 5 O at 1.89 to 2.05 Å, where Te had 4 O at 1.85 to 2.10 Å, and one O atom has moved 1.4 Å towards the defect's site.", "The defect's own relaxation in DD-RSH-CAM gained 0.10 eV at +1, 0.04 eV at 0, 0.08 eV at −1, 0.07 eV at −2 and 0.11 eV at −3.", "At a charge of 0 the defect can capture an electron from the conduction-band bottom, which frees 2.88 eV. The atoms then move, by 3.5 amu^½ Å in mass-weighted distance, and give 1.64 eV to phonons, so the emission peaks at 1.24 eV. Of that relaxation, 0.44 eV is the correction for the cell's size, mostly for the ions' polarisation beyond it. The motion and its forces are only those within the cell. By the forces that set off that motion, the phonons' mean energy is 94 meV, and so the Huang–Rhys factor is 17. That makes the band 0.93 eV wide at half its height in the cold, and 0.95 eV at 300 K. The two states' parabolas cross 0.24 eV up, which is the classical barrier to capture without light. Any error in DD-RSH-CAM's gap passes into these energies. Stiff modes rule the phonons' mean energy, so the Huang–Rhys factor is a lower bound. This isn't the light of a transition within V's own d or f shells, which wasn't calculated. This hybrid's light, as it's calculated here, wasn't checked against measurement.", "Where V has a partly filled d or f shell, its levels are less sure, since its starting structures and spins come from semilocal functionals, and a hybrid too can misplace such a shell. The search stops at a charge of −3, though the defect may have room for more electrons. So a level may be missing where the Fermi level is high.", "In our tests on oxides of Zn, Cd or main-group metals, DD-RSH-CAM's gap was usually wider than the measured one, in nine of them by 0.7 eV on average. So this gap may be too wide, and levels may lie nearer one edge or both than is given."]}, "run_times": ["HSE06 single point, with a search for lower states, in our DFT code, 2 runs (48 atoms): 151 to 621 s each on 8 vCPUs (AMD EPYC, Intel Xeon).", "HSE06 relaxation, with a search for lower states, in our DFT code, 9 runs (48 atoms): 140 to 1,430 s each on 8 vCPUs (AMD EPYC, Intel Xeon).", "HSE06 band edges of the host in our DFT code (12 atoms): 13 s on 16 vCPUs (AMD EPYC).", "HSE06 relaxation of the host's own cell in our DFT code (12 atoms): 64 s on 8 vCPUs (Intel Xeon).", "HSE06 band edges of the host in our DFT code (12 atoms): 73 s on 8 vCPUs (Intel Xeon).", "DD-RSH-CAM single point, with a search for lower states, in our DFT code, 2 runs (48 atoms): 201 to 815 s each on 8 vCPUs (AMD EPYC, Intel Xeon).", "DD-RSH-CAM relaxation, with a search for lower states, in our DFT code, 8 runs (48 atoms): 189 to 2,838 s each on 8 vCPUs (AMD EPYC, Intel Xeon).", "DD-RSH-CAM band edges of the host in our DFT code (12 atoms): 32 s on 16 vCPUs (AMD EPYC).", "DD-RSH-CAM relaxation of the host's own cell in our DFT code (12 atoms): 380 s on 8 vCPUs (Intel Xeon).", "DD-RSH-CAM band edges of the host in our DFT code (12 atoms): 66 s on 8 vCPUs (AMD EPYC).", "HSE06 single point of a reference in our DFT code, 2 runs (1 to 3 atoms): 21 to 43 s each on 8 vCPUs (AMD EPYC).", "r²SCAN single point, with a search for lower states, in our DFT code, 6 runs (48 atoms): 40 to 142 s each on 8 vCPUs (AMD EPYC, Intel Xeon).", "r²SCAN single point of a reference in our DFT code, 2 runs (1 to 3 atoms): 3 to 10 s each on 8 vCPUs (AMD EPYC).", "G₀W₀ of the host in our DFT code (12 atoms): 9 s on 16 vCPUs (AMD EPYC).", "G₀W₀ of a doped supercell in our DFT code (48 atoms): 123 s on 16 vCPUs (Intel Xeon)."]}